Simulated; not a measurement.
{"reaction": "[MoO₄]²⁻ + H₂O₂ ⇌ [MoO₃(O₂)]²⁻ + H₂O", "what": "Exchange of hydroxide, oxide or water for H₂O₂, to give Mo(VI) with 1 × peroxide, at a net charge of −2", "ligand": {"name": "peroxide", "as_a_neutral_molecule": "H₂O₂", "SMILES_without_its_movable_protons,_and_with_its_donors_numbered": "[O-:1][O-:2]"}, "about": "An equilibrium in water at 25 °C and infinite dilution, of the sort that decides what wet etches, cleans and polishes dissolve and keep in solution. A complex here has one central atom, and is given in its lowest form found, with whatever number of bound waters that has. Ions and ligands are crossed to fill series, so many of these species would really precipitate, polymerise or react further, or form too slowly to be seen, and none of that is considered.", "series": ["Exchange of hydroxide, oxide or water for H₂O₂, to give M(VI) with 1 × peroxide, at a net charge of −2", "Exchange of hydroxide, oxide or water for L, with a charge of 0, to give Mo(VI) with 1 × L, at a net charge of −2", "Exchange of hydroxide, oxide or water for H₂O₂, to give Mo(VI) with n × peroxide, at a net charge of −2", "Exchange of hydroxide, oxide or water for H₂O₂, to give Mo(VI) with 1 × peroxide, at a net charge of q"], "method": {"solvent": "There are two models of the water, both inside a continuum. The fuller one gives each solute 12 explicit outer waters, beyond any that are bound to its centre. The other has no outer waters. The continuum has no hydrogen bonds, and hydrates small or highly charged ions too weakly, so without outer waters a reaction that neutralises charge is often too favourable by many powers of ten.", "structures": "The learned potential OrbMol-v2, with a cheap continuum and corrections from DFT, searched the number of bound waters, the donors, the protons' places, the shape and the conformation. The lowest forms were then relaxed in B3LYP-D4 by PySCF, in C-PCM water with SMD's radii, with def2-SVP on H to F, def2-TZVP on heavier atoms (less the main groups' f functions), and diffuse functions on N, chalcogens and halogens. They were ranked by their free energy in ωB97M-V, the main method, less 8 kJ/mol for each bound water, which is our estimate of its gain from outer waters. The lowest was given outer waters, as were any close second and any likely form with one or two more bound waters, which may last only among outer ones. The lowest of those was then taken, by that method and the potential's vibrations, or by DFT's own where those were in doubt. It's used in every method. The model with no outer waters uses the form from which that cluster was begun, which needn't be its own lowest. Except under its clusters, a species is described below as it is with no outer waters.", "outer_waters": "The learned potential searched about 250 arrangements of the outer waters on that form, and B3LYP-D4 relaxed the whole of the likeliest cluster in which the solute keeps its protons and ligands. Its vibrations are from one-sided differences of DFT's forces, less the potential's estimate of their anharmonic error. A solute X has the chemical potential of X(H₂O)₁₂, less that of (H₂O)₁₂ at a twelfth of the liquid's concentration. One minimum so stands for the liquid's many arrangements. Bound waters may come off as it relaxes, which leaves more than 12 outer ones, and those further ones are subtracted at water's own chemical potential. The solute's conformation isn't searched again among the waters, so it may keep an inner hydrogen bond that they would really open. A free ligand, or an ion with only water's ligands, usually has the mean of two or three independent searches. Any CCSD(T) value with outer waters is ωB97M-V's, plus what CCSD(T) changes in the reaction without them, in which each proton is for this counted as H₃O⁺ less H₂O. There is none if a species has another form among the waters.", "free_energies": "All methods share the terms for nuclear motion: a rigid rotor with B3LYP-D4's unscaled harmonic vibrations, from differences of its forces, with Grimme's free-rotor entropy for modes under about 100 cm⁻¹. Small imaginary wavenumbers, which waters' nearly free turns often give, count as real. The terms include the spin's multiplicity and the symmetry number, which for a complex and its clusters is that of its donors on the nearest ideal polyhedron, halved if it's chiral and its ligand isn't. A linear complex has the whole molecule's, if that is larger. Other forms, conformers and orbital degeneracy aren't counted. Solutes are at 1 mol/L, and water is the pure liquid.", "stand_ins": "So it searched again, with a closed-shell element standing in for the centre, for the forms and outer waters of [MoO₄]²⁻, and for the forms and outer waters of [MoO₃(O₂)]²⁻. DFT relaxed both results with the real element, and the second was taken if it was clearly lower or a new form.", "energies": "Final energies are single points by PySCF, in the def2-TZVPD basis with density fitting, in SMD's continuum of water at 25 °C, with SMD18's radii for Br and I and at least 2 Å for each metal. Elements past Kr have def2's scalar-relativistic core potentials, and there is no other relativity, no spin–orbit coupling and no counterpoise correction. The second continuum is C-PCM, with 1.2 times the van der Waals radii (1.32 Å for H, and at least 2.4 Å for metals) and no surface tensions. The values in a vacuum are on the same structures. There most ions with two or more negative charges don't bind their last electrons, which only the basis holds in. CCSD(T) is a composite estimate of its basis limit in a vacuum, with ωB97M-V's solvation energy added: Hartree–Fock in quadruple zeta, MP2's correlation extrapolated from triple and quadruple zeta (both by PySCF), and Psi4's DLPNO-CCSD(T) less its local MP2 in triple zeta, with its normal cut-offs, but for a tight one on pairs and looser ones on triples. The bases are jun-cc-pV(n+d)Z for H, B to F and Al to Cl, cc-pwCVnZ for the d block, and aug-cc-pwCVnZ less its highest diffuse shell for the heavier p block, with core potentials from Cu on. The d block's outer cores and the heavier p block's d shells are correlated, and other cores are frozen. On 14 small reactions of ours, the local approximation was 0.014 eV (0.6% of their mean size) from canonical CCSD(T) on average, and at most 0.04 eV (3%), and bound every complex a little too weakly. The local approximation can err more for a metal's oxo ions than for other species. On seven such reactions it was within 0.04 eV of canonical CCSD(T) for four, and off by 1.0, 2.2 and 2.3 powers of ten for the rest, the last being for HMnO₄'s pKa with no outer waters, which it puts at −2.0 against the canonical −4.3 (about 50% off).", "water": "With outer waters, a water molecule's chemical potential is the step from (H₂O)₁₂ to (H₂O)₁₃, by the means of about 16 searches of each. Without them, it's that of one molecule in the continuum, at 55.34 mol/L.", "properties": "Charges, spins and Wiberg's bond orders are of ωB97M-V's orbitals in SMD, in intrinsic atomic orbitals that are built on the free atoms' Hartree–Fock orbitals. The frontier levels are that calculation's too, where the lowest empty one is often a diffuse state, and the dipole is about the centre of mass.", "tests": "Of 464 species that were searched again with twice the starts, 13 came out over 14 kJ/mol lower with outer waters, which is 2.5 powers of ten in a constant, and 13 as much higher. The largest fall was 25 kJ/mol. Of 925 searches of outer waters on ions that had several, 1 ended over 25 kJ/mol above their middle one, or the lower of two. Such a stray is left out, but wouldn't be noticed in a complex with a ligand, which nearly always has only one. In 189 reactions with no outer waters, ωB97M-V/def2-QZVPPD was 2.9 kJ/mol from the main method on average (4.2% of their free energies' mean size). In 189 reactions with no outer waters, ωB97M-V by Psi4 was 0.9 kJ/mol from the main method on average (1.3% of their free energies' mean size).", "runs": "The runs below include those on rival forms, whose warnings needn't apply to the forms that are used."}, "results": [{"model": "with 12 outer waters", "equation": "[MoO₄]²⁻ + H₂O₂ ⇌ [MoO₃(O₂)]²⁻ + H₂O", "known_error": "We found too few measured constants of this sort to check it. As a rough guide, this is the check of our binding constants. Against 553 binding constants that were measured, or follow from measured constants, ωB97M-V's values with 12 outer waters were 2.5 powers of ten off on average (50% of their mean size), with a mean error of +1.8.", "scatter": "Independent searches of one solute's outer waters scatter by about 6 kJ/mol, which here is a standard deviation of about 1.3 in the value.", "log₁₀ K of exchange": {"ωB97M-V": 0.2, "PBE0-D3(BJ)": -0.3, "r²SCAN-D4": 0.6, "CCSD(T)": 1.9}, "agreement": "The 4 methods differ in sign, and span 2.2. They share the structures and the model of the water, whose errors aren't in that spread."}, {"model": "with no outer waters", "equation": "[MoO₄]²⁻ + H₂O₂ ⇌ [MoO₃(O₂)]²⁻ + H₂O", "known_error": "We found too few measured constants of this sort to check it. As a rough guide, this is the check of our binding constants. Against 553 binding constants that were measured, or follow from measured constants, ωB97M-V's values with no outer waters were 9.3 powers of ten off on average (185% of their mean size), with a mean error of +9.3.", "log₁₀ K of exchange": {"ωB97M-V": 2.1, "PBE0-D3(BJ)": 2.0, "r²SCAN-D4": 3.7, "LC-ωPBE-D3(BJ)": 1.8, "CCSD(T)": 3.8}, "agreement": "The 5 methods agree in sign, and span 2.0, or 95% of ωB97M-V's value. They share the structures and the model of the water, whose errors aren't in that spread.", "in_another_continuum": {"ωB97M-V in C-PCM": 3.4}}], "free_energy's_parts_kJ_per_mol": {"ωB97M-V energy in a vacuum": -49.7, "ωB97M-V SMD solvation": 35.3, "B3LYP-D4 nuclear motion, with spin and symmetry": 2.1, "total with no outer waters": -12.3, "ωB97M-V change to the model with outer waters": 11.0, "total with 12 outer waters": -1.2}, "species": [{"species": "[MoO₄]²⁻", "spin": "singlet", "coordination_number": 4, "shape": "tetrahedral", "bonds_to_the_centre": [{"donor": "O", "B3LYP-D4_lengths_Å": [1.773, 1.773, 1.773, 1.774], "ωB97M-V_bond_orders": [1.31, 1.31, 1.31, 1.31]}], "ωB97M-V_charges_e": {"Mo": 1.81, "O, on average": -0.95}, "ωB97M-V_levels_eV": {"highest filled": -9.638, "lowest empty": 1.028}, "ωB97M-V_dipole_D": 0.01, "ωB97M-V_SMD_solvation_energy_kJ_per_mol": -935.3, "CCSD_T1_diagnostic": 0.0265, "B3LYP-D4_zero_point_energy_kJ_per_mol": 28.4, "B3LYP-D4_symmetric_stretch_of_the_bonds_to_the_centre_cm⁻¹": 895, "symmetry_number": 12, "searched": {"relaxations by the learned potential": 528, "constitutions ranked by DFT": 19, "forms that DFT began to relax": 13}, "its_clusters_with_outer_waters": [{"hydrogen_bonds_given_to_the_outer_waters": 0, "hydrogen_bonds_taken_from_them": 9, "ωB97M-V_charge_on_them_e": -0.6, "B3LYP-D4_bonds_to_the_centre_Å": {"O": [1.754, 1.773, 1.779, 1.782]}, "ωB97M-V_chemical_potential_less_that_with_no_outer_waters_kJ_per_mol": -24.2}, {"hydrogen_bonds_given_to_the_outer_waters": 0, "hydrogen_bonds_taken_from_them": 8, "ωB97M-V_charge_on_them_e": -0.53, "B3LYP-D4_bonds_to_the_centre_Å": {"O": [1.768, 1.772, 1.774, 1.775]}, "ωB97M-V_chemical_potential_less_that_with_no_outer_waters_kJ_per_mol": -25.8}, {"hydrogen_bonds_given_to_the_outer_waters": 0, "hydrogen_bonds_taken_from_them": 9, "ωB97M-V_charge_on_them_e": -0.59, "B3LYP-D4_bonds_to_the_centre_Å": {"O": [1.753, 1.766, 1.784, 1.785]}, "ωB97M-V_chemical_potential_less_that_with_no_outer_waters_kJ_per_mol": -27.0}]}, {"species": "H₂O₂", "spin": "singlet", "the_ligands'_movable_protons_are_on": {"O": 2}, "most_positive_proton": {"on": "O", "ωB97M-V_charge_e": 0.427, "B3LYP-D4_bond_length_Å": 0.975}, "ωB97M-V_most_negative_donor's_charge_e": -0.43, "ωB97M-V_levels_eV": {"highest filled": -11.226, "lowest empty": 1.436}, "ωB97M-V_dipole_D": 2.77, "ωB97M-V_SMD_solvation_energy_kJ_per_mol": -37.8, "CCSD_T1_diagnostic": 0.012, "B3LYP-D4_zero_point_energy_kJ_per_mol": 68.7, "symmetry_number": 2, "searched": {"relaxations by the learned potential": 88, "constitutions ranked by DFT": 1, "forms that DFT began to relax": 1}, "its_clusters_with_outer_waters": [{"hydrogen_bonds_given_to_the_outer_waters": 2, "hydrogen_bonds_taken_from_them": 3, "ωB97M-V_charge_on_them_e": 0.06, "ωB97M-V_chemical_potential_less_that_with_no_outer_waters_kJ_per_mol": 17.4}, {"hydrogen_bonds_given_to_the_outer_waters": 2, "hydrogen_bonds_taken_from_them": 3, "ωB97M-V_charge_on_them_e": 0.05, "ωB97M-V_chemical_potential_less_that_with_no_outer_waters_kJ_per_mol": 14.0}, {"hydrogen_bonds_given_to_the_outer_waters": 2, "hydrogen_bonds_taken_from_them": 3, "ωB97M-V_charge_on_them_e": 0.04, "ωB97M-V_chemical_potential_less_that_with_no_outer_waters_kJ_per_mol": 11.1}]}, {"species": "[MoO₃(O₂)]²⁻", "spin": "singlet", "coordination_number": 5, "shape": "irregular, and nearest to trigonal bipyramidal", "bonds_to_the_centre": [{"donor": "O of O₂", "B3LYP-D4_lengths_Å": [1.979, 2.038], "ωB97M-V_bond_orders": [0.57, 0.49]}, {"donor": "O", "B3LYP-D4_lengths_Å": [1.753, 1.753, 1.771], "ωB97M-V_bond_orders": [1.42, 1.42, 1.35]}], "ωB97M-V_charges_e": {"Mo": 1.82, "O₂": -1.18, "O, on average": -0.88}, "ωB97M-V_levels_eV": {"highest filled": -8.901, "lowest empty": 1.093}, "ωB97M-V_dipole_D": 0.52, "ωB97M-V_SMD_solvation_energy_kJ_per_mol": -907.0, "CCSD_T1_diagnostic": 0.026, "B3LYP-D4_zero_point_energy_kJ_per_mol": 34.6, "symmetry_number": 1, "searched": {"relaxations by the learned potential": 396, "constitutions ranked by DFT": 51, "forms that DFT began to relax": 14}, "B3LYP-D4_harmonic_wavenumbers_cm⁻¹": "56 216 235 296 316 319 412 551 788 823 871 911", "B3LYP-D4_atoms_Å": "Mo 0.000 0.000 0.000; O -1.777 -0.867 0.076; O -1.140 -1.146 -1.241; O 1.444 -0.992 0.062; O -0.203 0.655 1.634; O 0.237 1.390 -1.042", "its_clusters_with_outer_waters": [{"hydrogen_bonds_given_to_the_outer_waters": 0, "hydrogen_bonds_taken_from_them": 8, "ωB97M-V_charge_on_them_e": -0.5, "B3LYP-D4_bonds_to_the_centre_Å": {"O of O₂": [1.982, 1.992], "O": [1.749, 1.75, 1.796]}, "ωB97M-V_chemical_potential_less_that_with_no_outer_waters_kJ_per_mol": -9.5}], "the_first_cluster's_B3LYP-D4_atoms_Å": "Mo 0.000 0.000 0.000; O -1.161 -1.544 -0.484; O -0.233 -1.178 -1.577; O 1.727 -0.156 0.239; O -0.679 -0.032 1.662; O -0.395 1.578 -0.642; O -0.558 4.075 0.577; H 0.045 4.017 1.357; H -0.535 3.177 0.177; O 1.193 3.894 2.702; H 1.072 2.966 3.039; H 0.941 4.466 3.443; O 2.509 -2.868 -0.103; H 2.358 -1.905 0.003; H 1.666 -3.262 0.228; O 0.243 -2.143 3.120; H -0.258 -2.258 3.941; H -0.175 -1.373 2.655; O 0.788 1.354 3.530; H 0.172 0.946 2.874; H 1.582 0.783 3.445; O -3.238 -0.582 2.367; H -3.360 -0.147 3.224; H -2.305 -0.368 2.111; O 1.502 2.866 -2.252; H 1.347 3.804 -1.995; H 0.838 2.368 -1.726; O 0.021 -3.711 0.820; H 0.078 -3.313 1.717; H -0.467 -3.026 0.308; O 3.943 2.113 -1.223; H 4.599 2.643 -1.699; H 3.073 2.396 -1.600; O 0.869 5.424 -1.314; H 0.343 5.006 -0.582; H 1.626 5.839 -0.873; O 2.663 -0.673 2.844; H 2.465 -0.472 1.904; H 1.949 -1.301 3.084; O 2.489 -3.282 -2.823; H 3.281 -3.804 -3.016; H 2.513 -3.144 -1.843"}], "run_times": ["a search by a learned potential (OrbMol-v2, with a cheap continuum), with single points by B3LYP-D4 in C-PCM water in PySCF, 4 runs (3 to 15 atoms): 18 to 104 s each on 8 vCPUs (AMD EPYC, Intel Xeon).", "relaxation of the likeliest forms by B3LYP-D4 in C-PCM water, in PySCF, 7 runs (3 to 9 atoms): 17 to 236 s each on 4 vCPUs (AMD EPYC, Intel Xeon).", "a search by a learned potential (OrbMol-v2, with a cheap continuum), with single points and forces by B3LYP-D4 in C-PCM water in PySCF, 2 runs (14 to 15 atoms): 142 to 333 s each on 8 vCPUs (AMD EPYC).", "relaxation of the likeliest forms by B3LYP-D4 in C-PCM water, in PySCF, 2 runs (11 atoms): 102 to 179 s each on 8 vCPUs (AMD EPYC).", "a search by a learned potential (OrbMol-v2, with a cheap continuum and a closed-shell stand-in for the centre), with single points by B3LYP-D4 in C-PCM water in PySCF (11 atoms): 65 s on 8 vCPUs (AMD EPYC).", "a search by a learned potential (OrbMol-v2, with a cheap continuum and a closed-shell stand-in for the centre), with single points and forces by B3LYP-D4 in C-PCM water in PySCF, 2 runs (14 to 15 atoms): 167 to 415 s each on 8 vCPUs (AMD EPYC).", "vibrations by B3LYP-D4 in C-PCM water, in PySCF, 4 runs (3 to 6 atoms): 5 to 84 s each on 4 vCPUs (AMD EPYC, Intel Xeon).", "def2-TZVPD single points in PySCF, in four functionals in SMD water, and in ωB97M-V also in C-PCM and a vacuum, 4 runs (3 to 6 atoms): 11 to 168 s each on 4 vCPUs (AMD EPYC).", "a search for forms with more bound waters by a learned potential (OrbMol-v2, with a cheap continuum), with single points by B3LYP-D4 in C-PCM water in PySCF, 2 runs (11 to 12 atoms): 33 to 34 s each on 8 vCPUs (AMD EPYC, Intel Xeon).", "a search of outer waters by a learned potential (OrbMol-v2, with a cheap continuum), 7 runs (40 to 42 atoms): 584 to 880 s each on 32 vCPUs (AMD EPYC).", "relaxation with outer waters by B3LYP-D4 in C-PCM water, in PySCF, 11 runs (40 to 42 atoms): 251 to 1,314 s each on 16 vCPUs (AMD EPYC, Intel Xeon).", "a search of outer waters by a learned potential (OrbMol-v2, with a cheap continuum), with a closed-shell stand-in for the centre, 4 runs (41 to 42 atoms): 423 to 1,010 s each on 32 vCPUs (AMD EPYC, Intel Xeon).", "vibrations with outer waters by B3LYP-D4 in C-PCM water, in PySCF, 7 runs (40 to 42 atoms): 796 to 1,696 s each on 32 vCPUs (AMD EPYC).", "def2-TZVPD single points in PySCF, in three functionals in SMD water, 4 runs (41 to 42 atoms): 561 to 827 s each on 16 vCPUs (AMD EPYC, Intel Xeon).", "def2-TZVPD single points in PySCF, in three functionals in SMD water, 3 runs (40 atoms): 822 to 1,223 s each on 8 vCPUs (AMD EPYC)."]}